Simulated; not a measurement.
{"material": "Au(001) on Sr-ended SrZrO₃(101) (orthorhombic perovskite structure)", "family": "metal films on oxides and halides", "design": {"metal": "Au(001)", "substrate": "SrZrO3(101):Sr"}, "interface": "Au(001) on Sr-ended SrZrO₃(101) (orthorhombic perovskite structure)", "metal_structure": "fcc", "model": "A clean film on a clean face, at 0 K. It is strained to a common cell with at least six of its atoms to a layer, and never to a smaller one or a multiple of that, even where the two lattices match, so it usually meets the face at many different sites. The work of adhesion is the work to part them, or twice the metal's surface energy if that is less. The contact angle follows from it by the Young–Dupré equation.", "method": "r²SCAN+rVV10 with PAW at 450 eV, in the DFT code. The learned potential PET-MAD searched for the face's reconstruction and the film's placing, and DFT relaxed the lowest that it found, with the ceramic's lower half held and the film's outer layers rigid. There is no dipole correction. Each material's crystal and surface energy, and an insulator's band edges, were calculated once beforehand, and aren't among this design's timed runs.", "check_against_measurements": {"summary": "The work of adhesion was compared with published wetting, mostly read at second hand (Harding 1970, Ogino 1973, Li 1992, Gladkikh 2015, and others). Nearly all is of liquid drops, whose works were divided by 0.78, the median ratio of the liquids' measured tensions to the calculated surface energies. On 46 pairs, changes were 0.73 J/m² off, against 0.84 for predicting none, but changes of substrate alone were no better than predicting none, and Fe, Co and Ni on silica came out about 1 J/m² too low. So the least change is supported only for a change of metal. A single contact angle, fitted to all pairs, does better, at 0.60. Pairs that reacted in the laboratory were left out, though some are allowed here, such as Ti on MgO. The angle was not scored, and the height and the barrier are unchecked. Three pairs that were found later, on Y₂O₃ and BaTiO₃, were missed by 0.4 to 0.6 J/m², and leave those figures nearly as they are. Only 16 of the listed crystals were compared, so the rest are unchecked, as are films of Sb, Bi and compounds.", "properties": {"work of adhesion": {"bar": "missed, with an error in a change of 0.73 J/m² where at most 0.45 was allowed, and 73% of signs right where 80% were needed", "least_change_taken_as_resolved": "0.8 J/m²"}}, "failed": {"a work of adhesion's change between two substrates": "an error in a change of 0.68 J/m², against a bar of 0.45 and 0.60 for predicting no change"}}, "warnings": ["This face's ending names its highest atoms, or an ionic crystal's highest cation, which needn't make up its whole outer plane."], "work_of_adhesion_J_per_m2": 0.91, "work_to_part_J_per_m2": 0.91, "work_to_part_before_sides_relax_J_per_m2": 1.08, "work_to_part_by_PET_MAD_J_per_m2": 0.58, "given_back_as_sides_relax_J_per_m2": {"film": 0.15, "ceramic": 0.02}, "contact_angle_degrees": 110, "metal_surface_energy_J_per_m2": 1.39, "ceramic_surface_energy_mean_of_both_faces_J_per_m2": 1.44, "first_layer_above_highest_ceramic_atom_angstrom": 2.6, "first_layer_to_nearest_ceramic_atom": {"Au–Sr": {"least_angstrom": 2.94, "mean_angstrom": 3.35, "film_atoms": 8, "film_atoms_near_the_least": 4, "near_means_within_angstrom": 0.35}, "Au–O": {"least_angstrom": 2.43, "mean_angstrom": 3.18, "film_atoms": 8, "film_atoms_near_the_least": 4, "near_means_within_angstrom": 0.35}, "Au–Zr": {"least_angstrom": 4.44, "mean_angstrom": 5.02, "film_atoms": 8, "film_atoms_near_the_least": 4, "near_means_within_angstrom": 0.35}}, "in_the_top_angstrom_of_a_cell_of_the_bare_face": "4 O and 4 Sr", "area_angstrom2": 67.2, "film_principal_strains": [0.0003, -0.0016], "angle_as_laid_between_film_shortest_in_plane_bond_and_face_shortest_repeat_degrees": 44.9, "k_mesh": [3, 3, 1], "electron_barrier_with_HSE06_edges_eV": 2.59, "ceramic_HSE06_gap_on_its_mesh_eV": 5.34, "barrier_range_over_the_middle_atoms_eV": 0.71, "barrier_definition": "The bulk's HSE06 conduction edge, lined up on the electrostatic potential at the slab's middle atoms, less the slab's r²SCAN+rVV10 Fermi level. The range is the span of those atoms' line-ups. That span is between single sites of a thin, relaxed slab, and isn't the mean's error. In 173 test designs the innermost atoms alone moved the mean by at most about 0.25 eV.", "bulk_HSE06_and_r2SCAN_edges_seconds_on_16_CPUs": 61, "crystals": ["SrZrO₃ is indexed in Pnma, with a = 5.824 Å, b = 8.187 Å, c = 5.776 Å, as DFT relaxed it. It started from the Crystallography Open Database's entry 1528398, which PET-MAD relaxed first."], "structure_relaxed_by_PET_MAD": {"cell_angstrom": [[0.0, -8.187, 0.0], [8.203, 0.0, 0.0], [0.0, 0.0, 26.627]], "elements": ["Sr", "Sr", "O", "O", "O", "O", "Sr", "Sr", "O", "O", "O", "O", "Zr", "Zr", "Zr", "Zr", "O", "O", "O", "O", "Sr", "Sr", "O", "O", "O", "O", "Sr", "Sr", "O", "O", "O", "O", "Zr", "Zr", "Zr", "Zr", "O", "O", "O", "O", "Au", "Au", "Au", "Au", "Au", "Au", "Au", "Au", "Au", "Au", "Au", "Au", "Au", "Au", "Au", "Au", "Au", "Au", "Au", "Au", "Au", "Au", "Au", "Au", "Au", "Au", "Au", "Au", "Au", "Au", "Au", "Au"], "positions_angstrom": [[6.235, -6.146, 11.988], [1.829, -6.143, 12.015], [4.321, -3.767, 12.028], [4.325, -0.321, 12.028], [8.037, -4.428, 12.039], [8.037, -7.854, 12.04], [2.365, -2.046, 11.885], [6.247, -2.047, 11.88], [0.329, -2.048, 10.404], [2.109, -4.48, 10.229], [2.109, -7.805, 10.23], [4.577, -6.14, 10.165], [0.065, -0.018, 10.047], [0.065, -4.078, 10.046], [4.162, -8.196, 10.032], [4.162, -4.085, 10.033], [3.726, -2.047, 9.726], [6.214, -3.735, 9.755], [6.214, -0.36, 9.754], [7.982, -6.142, 9.653], [2.035, -6.141, 8.07], [6.082, -6.141, 8.014], [0.383, -3.769, 7.916], [0.383, -0.325, 7.916], [3.889, -4.418, 7.914], [3.889, -7.863, 7.914], [6.393, -2.047, 7.815], [2.253, -2.051, 7.576], [4.343, -2.051, 6.148], [6.255, -4.208, 6.286], [6.254, -8.082, 6.282], [0.217, -6.143, 6.198], [4.196, -8.124, 5.964], [0.126, -0.016, 5.985], [0.12, -4.082, 5.985], [4.192, -4.167, 5.963], [8.1, -2.052, 5.69], [2.16, -3.95, 5.731], [2.164, -0.163, 5.724], [4.224, -6.146, 5.5], [6.058, -6.121, 15.044], [4.031, -4.075, 14.695], [10.208, -6.124, 15.044], [8.13, -4.088, 14.74], [6.083, -2.033, 15.009], [4.031, -8.176, 14.699], [10.162, -2.03, 14.979], [8.125, -8.172, 14.742], [6.07, -8.18, 16.98], [4.024, -6.126, 16.992], [10.176, -8.184, 16.971], [8.127, -6.124, 16.978], [6.066, -4.068, 16.982], [4.015, -2.03, 16.956], [10.179, -4.064, 16.97], [8.125, -2.033, 16.969], [6.069, -6.124, 19.077], [4.018, -4.077, 19.077], [10.17, -6.124, 19.077], [8.12, -4.077, 19.077], [6.069, -2.03, 19.077], [4.018, -8.17, 19.077], [10.17, -2.03, 19.077], [8.12, -8.17, 19.077], [6.069, -8.171, 21.127], [4.018, -6.124, 21.127], [10.17, -8.171, 21.127], [8.12, -6.124, 21.127], [6.069, -4.077, 21.127], [4.018, -2.03, 21.127], [10.17, -4.077, 21.127], [8.12, -2.03, 21.127]]}, "structure_relaxed_by_DFT": {"cell_angstrom": [[0.0, -8.187, 0.0], [8.203, 0.0, 0.0], [0.0, 0.0, 26.627]], "elements": ["Sr", "Sr", "O", "O", "O", "O", "Sr", "Sr", "O", "O", "O", "O", "Zr", "Zr", "Zr", "Zr", "O", "O", "O", "O", "Sr", "Sr", "O", "O", "O", "O", "Sr", "Sr", "O", "O", "O", "O", "Zr", "Zr", "Zr", "Zr", "O", "O", "O", "O", "Au", "Au", "Au", "Au", "Au", "Au", "Au", "Au", "Au", "Au", "Au", "Au", "Au", "Au", "Au", "Au", "Au", "Au", "Au", "Au", "Au", "Au", "Au", "Au", "Au", "Au", "Au", "Au", "Au", "Au", "Au", "Au"], "positions_angstrom": [[6.251, -6.14, 11.904], [1.843, -6.141, 11.945], [4.326, -3.77, 12.021], [4.325, -0.322, 12.021], [8.049, -4.412, 12.04], [8.049, -7.867, 12.04], [2.36, -2.047, 11.825], [6.262, -2.047, 11.822], [0.298, -2.047, 10.393], [2.11, -4.427, 10.218], [2.11, -7.853, 10.218], [4.526, -6.14, 10.159], [0.073, -0.026, 10.011], [0.073, -4.067, 10.01], [4.164, -8.196, 10.0], [4.165, -4.085, 10.0], [3.784, -2.047, 9.707], [6.22, -3.774, 9.756], [6.22, -0.32, 9.756], [8.007, -6.14, 9.691], [2.035, -6.141, 8.07], [6.082, -6.141, 8.014], [0.383, -3.769, 7.916], [0.383, -0.325, 7.916], [3.889, -4.418, 7.914], [3.889, -7.863, 7.914], [6.393, -2.047, 7.815], [2.253, -2.051, 7.576], [4.343, -2.051, 6.148], [6.255, -4.208, 6.286], [6.254, -8.082, 6.282], [0.217, -6.143, 6.198], [4.196, -8.124, 5.964], [0.126, -0.016, 5.985], [0.12, -4.082, 5.985], [4.192, -4.167, 5.963], [8.1, -2.052, 5.69], [2.16, -3.95, 5.731], [2.164, -0.163, 5.724], [4.224, -6.146, 5.5], [6.047, -6.13, 14.873], [4.05, -4.065, 14.437], [10.263, -6.129, 14.876], [8.156, -4.097, 14.449], [6.121, -2.036, 14.832], [4.048, -8.197, 14.434], [10.16, -2.036, 14.801], [8.156, -8.163, 14.452], [6.1, -8.187, 16.752], [4.05, -6.128, 16.793], [10.196, -8.191, 16.739], [8.15, -6.129, 16.726], [6.101, -4.071, 16.752], [4.038, -2.035, 16.718], [10.195, -4.066, 16.74], [8.147, -2.035, 16.749], [6.094, -6.127, 18.796], [4.044, -4.08, 18.796], [10.196, -6.127, 18.796], [8.145, -4.08, 18.796], [6.094, -2.034, 18.796], [4.044, -8.174, 18.796], [10.196, -2.034, 18.796], [8.145, -8.174, 18.796], [6.094, -8.174, 20.846], [4.044, -6.127, 20.846], [10.196, -8.174, 20.846], [8.145, -6.127, 20.846], [6.094, -4.08, 20.846], [4.044, -2.034, 20.846], [10.196, -4.08, 20.846], [8.145, -2.034, 20.846]]}, "run_times": ["search of a film's placings with PET-MAD (72 atoms): 65 s on 16 vCPUs (AMD EPYC).", "r²SCAN+rVV10 relaxation of a slab, 5 runs (32 to 72 atoms): 61 to 268 s each on 16 vCPUs (AMD EPYC, Intel Xeon).", "r²SCAN+rVV10 levels of a slab (72 atoms): 41 s on 16 vCPUs (AMD EPYC)."]}